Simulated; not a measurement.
{"formula": "SrCoPuO6", "space_group": "P-31c", "property": "magnetic ground state among collinear orders", "method": {"name": "r²SCAN+U (U = 2.3 eV on Co)", "program": "dft", "known_error": "On oxides and halides with a U in our tests, it told rightly whether a magnet has a net moment or is an antiferromagnet in 158 of 184, missed measured ordered moments by 0.3 μB on average, and gave an order to 10 of 11 that really have none."}, "notes": ["The moments are spins alone, and a site's is that within a sphere whose radius is about 0.4 of its atom's shortest bond.", "The values with spin–orbit coupling rest on a further run, with no atom moved and the spins started along c. All the others leave it out. A small change in an actinide's spin doesn't show that the coupling matters little.", "A partly filled 5f shell has several states in r²SCAN, and a calculation can end in one that is up to 0.1 eV per atom above the lowest, with another gap and another ranking of the magnetic orders.", "The moments on plutonium are the spins alone, without the orbital moment, which opposes the spin and is usually as large or larger. The real moments on plutonium, and their order, may be quite different, or they may vanish.", "r²SCAN puts the filled 5f levels of plutonium too high and the empty ones too low, so the real gap may be much wider than r²SCAN's, as it was by 1.5 to 2 eV in our tests of three dioxides.", "With spin–orbit coupling a gap in r²SCAN+U is usually too narrow, so it needn't be nearer the real one than the gap without."], "caution": "Some of these results are doubtful; see the notes after them.", "structure": {"cell": {"a": 5.113, "c": 11.03}, "sites": [["Sr", "2b", 0, 0, 0], ["Co", "2c", "1/3", "2/3", 0.25], ["Pu", "2d", "2/3", "1/3", 0.25], ["O", "12i", 0.013, 0.372, 0.1513]], "relaxed_in": "r²SCAN+U (U = 2.3 eV on Co)", "starting_structure": "a calculated one from the Alexandria database"}, "values": {"magnetic_order": "ferromagnetic", "kind_of_order_is_decided_in_this_method": false, "net_moment_μB_per_formula_unit": 1.0, "magnetisation_T": 0.093, "site_moments_μB": {"Pu": 1.2, "O": -0.07}, "with_spin_orbit": {"sizes_of_spin_moments_μB": {"Pu": 1.09}, "net_spin_moment_μB_per_formula_unit": 0.96}, "without_it_on_the_same_k_points": {"sizes_of_spin_moments_μB": {"Pu": 1.2}, "net_spin_moment_μB_per_formula_unit": 1.0}, "list_of_orders": [{"order": "parallel spins", "energy_meV_per_magnetic_atom": 0}, {"order": "spins opposed in none of the Pu–Pu pairs at 5.11 Å and half at 6.26 Å", "energy_meV_per_magnetic_atom": 0.0}, {"order": "spins opposed in none of the Pu–Pu pairs at 5.11 Å and all at 6.26 Å", "energy_meV_per_magnetic_atom": 0.0}, {"order": "spins opposed in 2/3 of the Pu–Pu pairs at 5.11 Å and 1/3 at 6.26 Å", "energy_meV_per_magnetic_atom": 0.4}]}, "ground_state": {"method": "r²SCAN+U", "program": "dft", "energy_above_hull_meV_per_atom": 75}, "notes_on_the_results": {"notes": ["By their coarse meshes of k-points, the list's energies can be several meV off.", "The lowest orders that were compared lie within 1 meV per magnetic atom of each other, so in this method the crystal would order only below about 10 K, if at all, unless other pairs of spins couple more strongly.", "The magnetic order is undecided, since the lowest states are too close to rank with confidence. One of them has opposed spins and no net moment, and the values are for another.", "This is the lowest state found from 12 collinear starts. The list's distances and energies, per Pu, are from rougher runs with fewer k-points, on the structure relaxed from parallel spins. The list leaves out further states, from +0.4 up.", "A run that starts from free atoms' orbitals, with high parallel spins, ends instead in another insulating state with moments of 2.9 μB. That lies 86 meV per atom above the lowest state that a search of the orbitals finds, with both on a starting guess that a learned potential had relaxed and DFT hadn't."]}}